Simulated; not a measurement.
{"formula": "ZnInSn2", "space_group": "P4/mmm", "property": "plasma frequency and Fermi velocity", "method": {"name": "r²SCAN", "program": "The DFT code and BoltzTraP2 26.3.1", "known_error": "In our tests on 28 metals, its plasma frequencies missed the measured ones by 13% in the median and were mostly too high, most of all in the magnets Fe and FeSn, at 1.7 and 2.6 times the measured."}, "notes": ["BoltzTraP2 interpolated the bands from 1260 irreducible k-points. The sums over the Fermi surface are at 300 K, without spin–orbit coupling. The plasma frequency is Drude's, unscreened. All electrons are taken to have one mean free path λ, which isn't calculated. Correlations that make electrons heavier are left out.", "The remaining notes are on the crystal's structure and ground state.", "r²SCAN puts grey tin, the reference for Sn, about 0.1 eV per atom too far below white tin, the metal (against the real difference in Mehl et al., arXiv:2010.07168). So a metal's formation energy can be about 0.1 eV too high for each Sn atom, as our fit to measured intermetallics also finds, with a wide scatter. That changes its energy above the hull only where elemental Sn is a competing phase."], "values": {"plasma_frequency_eV": 9.28, "rms_fermi_velocity_1e5_m_per_s": 13.2, "resistivity_times_mean_free_path_1e-16_ohm_m2": 7.96, "lowest_plasma_frequency_eV": 8.21, "highest_plasma_frequency_eV": 9.77, "resistivity_times_mean_free_path_along_best_axis_1e-16_ohm_m2": 7.26, "resistivity_times_mean_free_path_along_worst_axis_1e-16_ohm_m2": 9.86}, "structure": {"cell": {"a": 3.391, "c": 8.382}, "sites": [["Zn", "1a", 0, 0, 0], ["In", "1b", 0, 0, 0.5], ["Sn", "2h", 0.5, 0.5, 0.2132]], "relaxed_in": "r²SCAN", "starting_structure": "a calculated one from the Alexandria database"}, "ground_state": {"method": "r²SCAN", "program": "dft", "energy_above_hull_meV_per_atom": 185, "magnetic_order": "none"}, "notes_on_the_results": {"notes": ["The plasma frequency is 9.77 eV in the ab plane and 8.21 along c, with a root mean square of 9.28. On their own k-mesh, these sums have 0.46 states per eV and atom at the Fermi level.", "The resistivity times λ is 7.26 × 10⁻¹⁶ Ω m² in the ab plane and 9.86 along c, with a harmonic mean of 7.96."]}, "run_times": {"this_property": ["r²SCAN single point with band energies, 6 runs (4 atoms, 432 k-points): from 10 s (bands at 90 k-points) to 13 s (bands at 320 k-points) on 4 vCPUs, summing to 66 s.", "r²SCAN single point with band energies (4 atoms, 432 k-points, bands at 1,260 k-points): 10 s on 16 vCPUs (AMD EPYC).", "BoltzTraP2, band interpolation and Boltzmann transport, 4 runs (4 atoms, 7 bands): from 11 s (90 irreducible k-points) to 25 s (1,260 irreducible k-points) on 4 vCPUs (Intel Xeon), summing to 63 s.", "Together these used 11 vCPU-minutes."]}}